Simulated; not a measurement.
{"formula": "LaFeZr2N4", "space_group": "Cmcm", "property": "electric field gradients and quadrupole couplings", "method": {"name": "r²SCAN", "program": "dft", "known_error": "In our tests on 74 crystals, none a known magnet or with a U, 83 quadrupole couplings lay typically 10% from the measured ones, but small ones can be far off, and in four salts with nearly degenerate d orbitals Fe's Mössbauer splittings were mostly 1.6 to 3 times too large."}, "notes": ["The gradients are for atoms at rest. Vzz is the tensor's principal value of largest size. A coupling is the size of eQVzz/h, for the isotope's tabulated quadrupole moment Q (Stone, IAEA, INDC(NDS)-0833, 2021). A site's number counts its element's sites in the structure's order.", "The gradients are those of the magnetic state, whose order, uneven filling of the orbitals or slight distortion can give a site a gradient or an asymmetry that the structure's symmetry forbids. Where it makes a site's atoms differ, the largest is given. An NQR line leaves out the hyperfine field of that order, which would split it.", "The remaining notes are on the crystal's structure and ground state.", "r²SCAN can give a metal moments that are too large, or that the real one lacks, and can choose the wrong order.", "r²SCAN puts the magnetic metals Cr, Fe and Co too low in energy beside many of their compounds, so this crystal's energy above the hull may be too high."], "caution": "Some of these results are doubtful; see the notes after them.", "structure": {"cell": {"a": 3.31, "b": 11.16, "c": 11.175}, "sites": [["La", "4c", 0, 0.1023, 0.25], ["Fe", "4c", 0, 0.8397, 0.25], ["Zr", "8f", 0, 0.367, 0.0499], ["N", "4a", 0, 0, 0], ["N", "4c", 0, 0.4342, 0.25], ["N", "8f", 0, 0.2651, 0.6117]], "relaxed_in": "r²SCAN", "starting_structure": "a calculated one from the Alexandria database"}, "values": {"sites": {"La": {"Vzz_1e21_V_per_m2": -9.61, "asymmetry": 0.78, "isotope": "139La", "quadrupole_coupling_size_MHz": 47.9, "highest_NQR_line_MHz": 9.59}, "Fe": {"Vzz_1e21_V_per_m2": 2.55, "asymmetry": 0.53}, "Zr": {"Vzz_1e21_V_per_m2": -2.91, "asymmetry": 0.81, "isotope": "91Zr", "quadrupole_coupling_size_MHz": 12.4, "highest_NQR_line_MHz": 3.38}, "N1": {"Vzz_1e21_V_per_m2": 1.48, "asymmetry": 0.67, "Vzz_axis": "at 85° to its shortest bond (to Zr)", "isotope": "14N", "quadrupole_coupling_size_MHz": 0.732, "highest_NQR_line_MHz": 0.672}, "N2": {"Vzz_1e21_V_per_m2": 0.76, "asymmetry": 0.45, "Vzz_axis": "along a", "isotope": "14N", "quadrupole_coupling_size_MHz": 0.375, "highest_NQR_line_MHz": 0.324}, "N3": {"Vzz_1e21_V_per_m2": -0.42, "asymmetry": 0.99, "isotope": "14N", "quadrupole_coupling_size_MHz": 0.208, "highest_NQR_line_MHz": 0.208}}}, "ground_state": {"method": "r²SCAN", "program": "dft", "energy_above_hull_meV_per_atom": 52, "magnetic_order": "antiferromagnetic"}, "notes_on_the_results": {"notes": ["By Löwdin's projections, N1's p orbital along the axis of Vzz holds 1.39 electrons, and the two across it 1.43 each on average; N2's p orbital along the axis of Vzz holds 1.40 electrons, and the two across it 1.44 each on average; N3's p orbital along the axis of Vzz holds 1.43 electrons, and the two across it 1.42 each on average. These counts move charge from anions to cations, so they compare only between sites with like neighbours, and to about 0.03 electron. In our tests an imbalance of under 0.2 electron followed the gradient poorly.", "At La, Fe and Zr, a coarser mesh of k-points may change the gradient by up to a quarter, or by 0.04 × 10²¹ V/m² where it is small.", "Where the asymmetry is near 1, Vzz's sign and axis say little.", "The remaining notes are on the crystal's structure and ground state.", "A non-collinear magnetic order, of which none was calculated, is likely to be lower.", "In its magnetic order, a distortion strains the crystal by up to 0.2% and shifts atoms by up to 0.02 Å, which is averaged out in the structure that is given."]}, "run_times": {"this_property": ["r²SCAN single point with electric field gradients, 2 runs (32 atoms, spin-polarised): 46 s (126 k-points) and 79 s (240 k-points) on 16 vCPUs (AMD EPYC).", "r²SCAN single point (32 atoms, 320 k-points, spin-polarised): 2.2 min on 16 vCPUs (AMD EPYC).", "Together these used 69 vCPU-minutes."]}}